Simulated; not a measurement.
{"formula": "SrRuF6", "space_group": "R-3m", "property": "a calculation that gave no result", "of": {"calculation": "magnetocrystalline anisotropy", "settings": {"functional": "r2SCAN", "self-consistent": false}}, "method": {"name": "magnetocrystalline anisotropy, for the crystal as relaxed in r²SCAN", "program": "dft"}, "notes": ["The remaining notes are on the crystal's structure and ground state.", "r²SCAN can choose the wrong magnetic order, or give one to a crystal that really has none."], "caution": "The crystal's structure or ground state is in some doubt; see the notes after the results.", "structure": {"cell": {"a": 7.235, "c": 7.005}, "sites": [["Sr", "3a", 0, 0, 0], ["Ru", "3b", 0, 0, 0.5], ["F", "18h", 0.1209, 0.8791, 0.6683]], "relaxed_in": "r²SCAN", "starting_structure": "a calculated one from the Alexandria database"}, "ground_state": {"method": "r²SCAN", "program": "dft", "energy_above_hull_meV_per_atom": 0, "magnetic_order": "antiferromagnetic"}, "notes_on_the_results": {"notes": ["The anisotropy is not settled, since second variation couldn't be solved, and self-consistent runs alone aren't made for an order of so low a symmetry. The finest k-mesh has 72 points, with a smearing of 0.05 eV.", "The remaining notes are on the crystal's structure and ground state.", "In its magnetic order, a distortion strains the crystal by up to 2.2% and shifts atoms by up to 0.03 Å, which is averaged out in the structure that is given.", "Without a U, the gap in r²SCAN of a compound with moments on an open d shell can be several times too narrow.", "The ground state leaves out spin–orbit coupling, which is strong on Ru, and can change or remove the moments, and with them the order and any gap."]}, "run_times": {"this_calculation": ["r²SCAN single point with force-theorem magnetic anisotropy, stopped by an error (16 atoms, 72 k-points, spin-polarised): 33 s on 16 vCPUs (AMD EPYC).", "r²SCAN single point (16 atoms, 72 k-points, spin-polarised): 44 s on 4 vCPUs (AMD EPYC).", "pymatgen, Ewald sums of magnetic dipoles: 1 s on 4 vCPUs (AMD EPYC).", "Together these used 12 vCPU-minutes."]}}